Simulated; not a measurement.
{"reaction": "MoOCl3 + NH3 → MoOCl2(NH2) + HCl", "what": "Exchange of Cl in trichlorooxomolybdenum with NH3, in the gas", "ligands": {"NH2": "amido"}, "about": "Each species is calculated as one uncharged molecule in vacuum, in its lowest form found, whatever its form in a real solid, liquid or vapour. Molecules are chosen to fill series, and some have never been made.", "series": ["Exchange of Cl in MOCl3 with NH3, in the gas", "Exchange of X in Mo(O)X3 with NH3, in the gas", "Exchange of Cl in MoOCl3 with a co-reactant, in the gas"], "method": {"program": "The DFT code, in Gaussian basis sets, with all electrons and scalar relativity (X2C).", "structures": "Shapes, conformers and spins were searched with the learned potential OrbMol-v2. The lowest few of each spin were then relaxed in PBE0-D3(BJ), which also gave the harmonic vibrations. That used x2c-TZVPPall on C and H, and the energies' basis on other atoms.", "energies": "Single points on those structures, each with a search for lower electronic states, in x2c-TZVPPall (quadruple zeta from K on) with added diffuse functions, and with no counterpoise correction. Open shells are unrestricted, and so is a singlet where that lowers it. Each species has the spin that is lowest in ωB97M-V, which is the main method. ωB97M(2) is a double hybrid. Its second-order term can fail badly for a partly filled d shell, above all in the first row.", "CCSD(T)": "On restricted Hartree–Fock orbitals, in x2c-TZVPPall, plus MP2's change on going to x2c-QZVPPall with added diffuse functions. Hf to Hg instead have cc-pwCVTZ-PP and cc-pwCVQZ-PP, with core potentials. The valence is correlated, with any shells just under it, and the rest is frozen. It isn't extrapolated to a complete basis.", "thermal_terms": "An ideal gas at 1 bar, of rigid rotors with PBE0-D3(BJ)'s unscaled harmonic vibrations. The entropy of modes under about 100 cm⁻¹ is damped by Grimme's formula. Only one conformer counts, so entropies and free energies of floppy molecules are rough. All the methods share these terms, and the spin–orbit shift.", "charges_and_bond_orders": "Intrinsic charges and spin populations come from the DFT code's own form of intrinsic atomic orbitals, and bond orders are Wiberg–Mayer indices in similar orbitals.", "spin_orbit_coupling": "Its shift is that of self-consistent two-component PBE0, in a triple-zeta basis with spin–orbit core potentials on heavy atoms. A light degenerate radical has its first-order lowering instead, and a free F, Cl or Br atom has its hydride's shift plus that lowering (an atom's from the DFT code's built-in PBE atom)."}, "check_against_measurements": "This reaction counts as unchecked, as the check had too few cases like it. On 30 measured exchange enthalpies (nearly all the mean, per ligand, of replacing all of a centre's halides, methyls or hydrides with HF or water), ωB97M-V is off by a mean of 5 kJ/mol (11%), and passes the marks that were set beforehand.", "check_of_the_search": "Of 139 random reactions that were searched again, with 2.5 times the effort and other random starts, 0 of 263 species and 2 of 32 saddles came out over 4 kJ/mol lower. The largest fall in a barrier was 41 kJ/mol (13%). The reaction enthalpies moved by a mean of 0.1 kJ/mol (0.04%). That leaves out 1 whose repeat hadn't ended.", "products_less_reactants": {"enthalpy_at_298_K_kJ_per_mol": {"ωB97M-V": 33.2, "PBE0-D3(BJ)": 37.0, "r²SCAN-D4": 40.6, "ωB97M(2)": 37.8, "CCSD(T)": 32.3}, "agreement": "The 5 values agree on its sign. They span 8 kJ/mol, or 25% of ωB97M-V's.", "its_parts_kJ_per_mol": {"ωB97M-V electronic energy": 42.4, "spin–orbit shift": 0.1, "PBE0-D3(BJ) zero-point energy": -8.7, "heating to 298 K": -0.7}, "PBE0-D3(BJ)_entropy_at_298_K_J_per_mol_K": -9, "ωB97M-V_Gibbs_energy_at_1_bar_kJ_per_mol": {"298 K": 36, "500 K": 36, "700 K": 36}, "D3(BJ)_dispersion's_part_of_PBE0's_value_kJ_per_mol": 0.2}, "barrier": {"path": "One step, in the reactant's spin, in which one molecule of the co-reactant binds to the centre, and passes a hydrogen to the leaving ligand's donor atom. No other mechanism was searched, and one may be faster. Any complex of the two reactants isn't calculated here. Where a Lewis acid meets a base such as NH3 or H2O, the barrier from their complex can be higher by 100 kJ/mol or more.", "search": "It's the lowest found in 16 tries with the learned potential OrbMol-v2, refined in PBE0-D3(BJ). It was followed downhill to both sides in PBE0-D3(BJ) too.", "check_against_measurements": "This kind of step is unchecked, as the check had no such case. A check on 9 measured activation energies (of β-hydride elimination from alkyls of B, Al and Ga, and of the decay of SiH4, Si2H6 and GeH4) missed its marks, as only 5 gave a saddle in PBE0. With ωB97M-V added for such saddles, 9 of the same cases give one, and ωB97M-V is off by a mean of 10 kJ/mol (6.3%), and most on Si2H6, whose saddle lies under its products. Its changes between like molecules are 83% off, and too few are clear for a verdict.", "from_the_separate_reactants_to_the_saddle_without_tunnelling": {"enthalpy_at_298_K_kJ_per_mol": {"ωB97M-V": 34.2, "PBE0-D3(BJ)": 33.2, "r²SCAN-D4": 34.5, "ωB97M(2)": 36.3, "CCSD(T)": 32.8}, "agreement": "The 5 values agree on its sign. They span 3 kJ/mol, or 10% of ωB97M-V's.", "its_parts_kJ_per_mol": {"ωB97M-V electronic energy": 42.6, "spin–orbit shift": 0.2, "PBE0-D3(BJ) zero-point energy": -3.8, "heating to 298 K": -4.8}, "PBE0-D3(BJ)_entropy_at_298_K_J_per_mol_K": -154, "ωB97M-V_Gibbs_energy_at_1_bar_kJ_per_mol": {"298 K": 80, "500 K": 111, "700 K": 140}, "D3(BJ)_dispersion's_part_of_PBE0's_value_kJ_per_mol": -10.8}, "saddle_in_PBE0-D3(BJ)": {"imaginary_wavenumber_cm⁻¹": 219, "breaking": [{"bond": "N–H", "length_Å": 1.83, "order": 0.13}, {"bond": "Mo–Cl", "length_Å": 2.786, "order": 0.21}], "forming": [{"bond": "Cl–H", "length_Å": 1.329, "order": 0.78}, {"bond": "Mo–N", "length_Å": 1.993, "order": 0.84}], "moving_hydrogen's_intrinsic_charge_e": 0.25, "centre's_intrinsic_charge_e": 1.41, "atoms_Å": "Mo 0.000 0.000 0.000; O 0.396 -1.377 -0.807; Cl -2.005 -0.502 0.946; Cl 1.074 0.437 1.967; Cl 2.111 1.401 -1.158; N -0.778 1.489 -1.072; H 0.957 2.060 -1.176; H -1.681 1.850 -0.787; H -0.773 1.399 -2.082"}}, "rates": {"method": "Transition-state theory for this one path, with no tunnelling or recrossing, for a free precursor molecule in 100 Pa of the co-reactant. It's capped where the step or its reverse would outrun the collisions of hard spheres 5 Å across. Where the two bind by over about 90 kJ/mol, most of the precursor can be held as their complex, and reacts more slowly than this. It's the forward rate alone, in the high-pressure limit, so a small molecule at a reactor's pressure can be far slower, and a surface far faster. The rates aren't checked against measurements, and an error of 10 kJ/mol changes one 8-fold at 300 °C. The methods share their entropies, whose error can be tenfold too, and isn't in the spread.", "200 °C": {"log10_of_the_rate_per_s": {"ωB97M-V": -1.8, "PBE0-D3(BJ)": -1.7, "r²SCAN-D4": -1.8, "ωB97M(2)": -2.0, "CCSD(T)": -1.6}, "spread_across_methods_in_powers_of_ten": 0.4, "in_ωB97M-V": {"set_by": "the saddle", "ΔH_kJ_per_mol": 35, "log10_of_the_prefactor_of_exp(−ΔH/RT)_per_s": 2.1}}, "300 °C": {"log10_of_the_rate_per_s": {"ωB97M-V": -1.0, "PBE0-D3(BJ)": -0.9, "r²SCAN-D4": -1.0, "ωB97M(2)": -1.2, "CCSD(T)": -0.9}, "spread_across_methods_in_powers_of_ten": 0.3, "in_ωB97M-V": {"set_by": "the saddle", "ΔH_kJ_per_mol": 36, "log10_of_the_prefactor_of_exp(−ΔH/RT)_per_s": 2.3}}, "400 °C": {"log10_of_the_rate_per_s": {"ωB97M-V": -0.4, "PBE0-D3(BJ)": -0.3, "r²SCAN-D4": -0.4, "ωB97M(2)": -0.6, "CCSD(T)": -0.3}, "spread_across_methods_in_powers_of_ten": 0.3, "in_ωB97M-V": {"set_by": "the saddle", "ΔH_kJ_per_mol": 37, "log10_of_the_prefactor_of_exp(−ΔH/RT)_per_s": 2.5}}}, "species": [{"species": "MoOCl3", "name": "trichlorooxomolybdenum", "formula": "Cl3MoO", "spin": "doublet", "⟨S²⟩_in_ωB97M-V": 0.755, "starts_relaxed": {"by the learned potential": 16, "by DFT, until clearly higher": 5}, "in_PBE0-D3(BJ)": {"bonds_to_the_centre": [{"ligand": "O", "count": 1, "distances_Å": {"Mo–O": 1.642}, "bond_order": 2.01, "relaxed_force_constant_N_per_m": 916, "ligand's_intrinsic_charge_e": -0.41}, {"ligand": "Cl", "count": 3, "distances_Å": {"Mo–Cl": 2.248}, "bond_order": 0.91, "relaxed_force_constant_N_per_m": 267, "ligand's_intrinsic_charge_e": -0.33}], "angles_degrees": {"Cl–Mo–Cl": [103, 114], "Cl–Mo–O": [104, 115]}, "centre's_charge_e": {"intrinsic": 1.36, "Bader": 2.18}, "centre's_intrinsic_spin_population": 0.85, "dipole_moment_D": 0.84, "highest_filled_level_eV": -7.22, "orbital_gap_eV": 2.99, "zero_point_energy_kJ_per_mol": 18.0, "entropy_at_298_K_J_per_mol_K": 374, "strongest_harmonic_infrared_bands_[cm⁻¹,km/mol]": [[146, 5], [235, 2], [406, 17], [435, 208], [1075, 168]], "atoms_Å": "Mo 0.000 0.000 0.000; O -0.150 -1.288 -1.007; Cl -1.936 0.853 0.760; Cl 0.921 -0.864 1.856; Cl 1.513 1.541 -0.625"}}, {"species": "NH3", "name": "ammonia", "formula": "H3N", "smiles": "N", "spin": "singlet"}, {"species": "MoOCl2(NH2)", "name": "amidodichlorooxomolybdenum", "formula": "H2Cl2MoNO", "spin": "doublet", "⟨S²⟩_in_ωB97M-V": 0.755, "starts_relaxed": {"by the learned potential": 24, "by DFT, until clearly higher": 5}, "in_PBE0-D3(BJ)": {"bonds_to_the_centre": [{"ligand": "O", "count": 1, "distances_Å": {"Mo–O": 1.654}, "bond_order": 1.96, "relaxed_force_constant_N_per_m": 876, "ligand's_intrinsic_charge_e": -0.48}, {"ligand": "Cl", "count": 2, "distances_Å": {"Mo–Cl": 2.269}, "bond_order": 0.86, "relaxed_force_constant_N_per_m": 251, "ligand's_intrinsic_charge_e": -0.37}, {"ligand": "NH2", "count": 1, "distances_Å": {"Mo–N": 1.907}, "bond_order": 1.12, "relaxed_force_constant_N_per_m": 398, "ligand's_intrinsic_charge_e": -0.2}], "angles_degrees": {"Cl–Mo–Cl": [101], "Cl–Mo–N": [109], "Cl–Mo–O": [110], "N–Mo–O": [117]}, "centre's_charge_e": {"intrinsic": 1.41, "Bader": 2.22}, "centre's_intrinsic_spin_population": 0.87, "dipole_moment_D": 4.28, "highest_filled_level_eV": -6.49, "orbital_gap_eV": 3.52, "zero_point_energy_kJ_per_mol": 82.0, "entropy_at_298_K_J_per_mol_K": 371, "strongest_harmonic_infrared_bands_[cm⁻¹,km/mol]": [[583, 162], [717, 88], [1052, 191], [3538, 94], [3645, 52]], "atoms_Å": "Mo 0.000 0.000 0.000; O -0.679 1.439 -0.449; Cl -1.412 -1.114 1.384; Cl 1.760 0.384 1.380; N 0.554 -1.183 -1.389; H 0.449 -0.969 -2.372; H 0.983 -2.091 -1.261"}}, {"species": "HCl", "name": "hydrogen chloride", "formula": "HCl", "smiles": "Cl", "spin": "singlet"}], "run_times": ["search over shapes, conformers and spins, with the learned potential OrbMol-v2, 4 runs (2 to 7 atoms): 9 to 33 s each on 4 vCPUs (AMD EPYC).", "PBE0-D3(BJ) relaxations and vibrations, in the DFT code, 4 runs (2 to 7 atoms): 4 to 1,025 s each on 4 vCPUs (AMD EPYC).", "single points in four functionals, with PBE0's charges and bond orders, in the DFT code, 5 runs (2 to 9 atoms): 8 to 164 s each on 4 vCPUs (AMD EPYC).", "PBE0 single points without and with spin–orbit coupling, in the DFT code, 5 runs (2 to 9 atoms): 3 to 101 s each on 4 vCPUs (AMD EPYC).", "CCSD(T) in a triple-zeta basis, and MP2 in a quadruple-zeta one, in the DFT code, 2 runs (5 to 7 atoms): 286 to 434 s each on 8 vCPUs (AMD EPYC, Intel Xeon).", "CCSD(T) in a triple-zeta basis, and MP2 in a quadruple-zeta one, in the DFT code, 2 runs (2 to 4 atoms): 3 s each on 4 vCPUs (AMD EPYC).", "search for the saddle point, with the learned potential OrbMol-v2 (9 atoms): 106 s on 4 vCPUs (AMD EPYC).", "PBE0-D3(BJ) saddle search and vibrations, in the DFT code (9 atoms): 1,141 s on 4 vCPUs (AMD EPYC).", "CCSD(T) in a triple-zeta basis, and MP2 in a quadruple-zeta one, in the DFT code (9 atoms): 558 s on 16 vCPUs (AMD EPYC)."]}